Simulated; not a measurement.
{"formula": "PdGeSeS2", "space_group": "C2/m", "property": "point defect", "of": {"defect": "interstitial H"}, "method": {"name": "r²SCAN+rVV10 supercell at one k-point, searched from several starting structures in PBEsol, corrected for its size, and set against HSE06's band edges", "program": "VASP 6.6.1, with our DFT code for the band edges and the permittivity, and pydefect 0.10.1 for the correction"}, "notes": ["Charges from +1 to −1 were calculated, in a supercell of 50 atoms whose images lie 10.1 Å apart. There, at one mean-value k-point, away from Γ, VASP relaxed 14 defect structures with PBEsol, and then, with r²SCAN+rVV10, the best at each charge that the defect held. A relaxation stops, often at its first step in the second functional, once it is predicted to gain under 4 meV more in the first or 8 meV in the second, and that gain is counted. One that runs out of steps may have up to 50 meV left. The size correction (after Kumagai and Oba) uses a static permittivity of 6.4 to 11.7 by axis.", "H₂ is taken as no richer than at 1000 K and 1 bar, and all else is at 0 K. Steam and hydrogen's other gaseous compounds are counted only as solids at 0 K, so in a crystal that hydrogen reduces easily the true formation energy is higher.", "Only its likeliest places were calculated, so a lower one may have been missed. Only the nearest neighbours are listed, so longer bonds may be left out.", "The remaining notes are on the crystal's structure and ground state.", "The gap in r²SCAN+rVV10 is typically 20 to 30% too narrow, by our tests."], "caution": "Some of these results are doubtful; see the notes after them.", "values": {"host_band_gap_eV": 2.04, "stable_charges": [1, -1], "further_charges_may_be_stable": true, "transition_levels": [{"charges": "+1/-1", "above_valence_band_eV": 1.69, "below_conduction_band_eV": 0.36}], "formation_energy_with_fermi_level_at_valence_band_top_eV": {"+1": 0.12, "-1": 3.49}, "formation_energy_with_fermi_level_in_mid_gap_eV": 1.14, "growth_for_these_energies": {"favours_the_defect": "most", "chemical_potentials_from_elements_at_0_K_eV": {"H": -0.71}, "in_equilibrium_with": ["H₂ gas at 1000 K and 1 bar"]}}, "structure": {"cell": {"a": 14.324, "b": 3.502, "c": 9.364, "beta": 107.33}, "sites": [["Pd", "4i", 0.1174, 0, 0.4823], ["Ge", "4i", 0.4152, 0, 0.1904], ["Se", "4i", 0.4118, 0, 0.7071], ["S", "4i", 0.1294, 0, 0.9646], ["S", "4i", 0.3251, 0, 0.3476]], "relaxed_in": "r²SCAN+rVV10", "starting_structure": "a calculated one from the Open Quantum Materials Database"}, "ground_state": {"method": "r²SCAN+rVV10", "program": "our DFT code", "energy_above_hull_meV_per_atom": 2, "magnetic_order": "none"}, "notes_on_the_results": {"notes": ["Aligned by the mean electrostatic potential, HSE06's valence-band top lies 0.46 eV below r²SCAN+rVV10's, and its conduction-band bottom 0.34 eV above r²SCAN+rVV10's, whose gap is 1.24 eV with the supercell's settings. Unless it is said below, a deep level stays put while those edges move, so its depth changes by that edge's shift.", "The level (+1/−1) is where those two charges cross, but the charge 0 may be stable between them, since the search for a trapped electron found only one that has at most a quarter of its orbital on any one atom, and whose depth this method can't give. The charge of −1 may not be stable at all, since the state at a charge of 0 may lie lower.", "At a charge of +1, it has 1 S at 1.40 Å. At a charge of −1, it has 1 S at 1.37 Å.", "These further numbers aren't settled. At a charge of 0 the search for a trapped electron found one that is bound by 0.01 eV, but only 21% of it lies on its leading atom. The distortion that traps the electron costs 0.73 eV, so that its light would peak at 1.31 eV.", "H is bonded at −1 as it is at +1, so it isn't a hydride there, and the two electrons are on the host."], "on_the_method": {"known_error": "This sort of defect wasn't checked systematically, but donors' levels deeper than 0.1 eV were 0.4 eV from measured ones on average, and anion vacancies' 0.6 eV; formation energies were 0.5 eV off for Schottky and Frenkel pairs, nearly all in halides, and a like calculation of neutral oxygen vacancies was 0.8 eV off."}}, "run_times": {"this_property": ["Our DFT code, r²SCAN single point, 2 runs (10 atoms): 11 s (60 k-points) and 23 s (225 k-points) on 4 vCPUs (AMD EPYC).", "Our DFT code, r²SCAN single point with band energies (10 atoms, 60 k-points, bands at 104 k-points): 9 s on 16 vCPUs (AMD EPYC).", "Our DFT code, r²SCAN single point with band energies, 2 runs (10 atoms, 60 k-points): 13 s (bands at 26 k-points) and 16 s (bands at 32 k-points) on 4 vCPUs (AMD EPYC).", "Our DFT code, HSE06 single point with band energies (10 atoms, 60 k-points, bands at 5 k-points): 2.2 min on 16 vCPUs (Intel Xeon).", "Our DFT code, r²SCAN single point with band energies (10 atoms, 96 k-points, bands at 4 k-points): 10 s on 4 vCPUs (Intel Xeon).", "Our DFT code, r²SCAN DFPT Γ-point phonons, permittivity and Born charges with their ground state (10 atoms, 60 k-points, further k-points of its own for the field's response): 56 s on 16 vCPUs (Intel Xeon).", "pydefect, finite-size charge corrections, 17 runs: 2 to 3 s each on 4 vCPUs, summing to 39 s.", "Its runs, timed or not, include those on the perfect crystal, and any on an element, but not those behind its hull of competing phases."]}}